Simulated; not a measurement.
{"formula": "LiHfPtIn", "space_group": "F-43m", "property": "relaxed structure and formation energy", "method": {"name": "r²SCAN", "program": "dft", "known_error": "On alloys and other crystals with few anions or none in our tests, it missed measured formation enthalpies by 0.05 eV per atom and volumes by 1.5% on average. Its competing phases and elements may have used any of our builds. Put on one zero, their energies agreed within 0.13 meV per atom in nine of ten, but about one magnetic run in fifty ended in another state."}, "notes": ["A learned potential took the relaxation's first steps, and DFT finished it. No distortion of lower symmetry was looked for, except any that an order of spins or orbitals brings, so the crystal may be unstable against one.", "The values with spin–orbit coupling rest on a further run, with no atom moved. All the others leave it out.", "The hull is built from a list of measured and predicted phases of these elements, in the same method. Most of those were relaxed by a learned potential and then loosely by DFT, which in a few left the potential's cell as it was.", "In our tests the cohesive energies of 22 transition metals missed by 0.4 eV per atom on average, and a compound carries its elements' errors in proportion.", "The formation energy is relative to bcc Li, hcp Hf, fcc Pt and tetragonal In.", "Our list of phases has no other structure of this formula, so none was compared.", "In an intermetallic compound, boride, carbide or silicide of a transition metal, the gap in r²SCAN can be too wide as well as too narrow."], "structure": {"cell": {"a": 6.471}, "sites": [["Li", "4a", 0, 0, 0], ["Hf", "4c", 0.25, 0.25, 0.25], ["Pt", "4b", 0.5, 0.5, 0.5], ["In", "4d", 0.75, 0.75, 0.75]], "relaxed_in": "r²SCAN", "before_relaxation": {"source": "a calculated one from the Open Quantum Materials Database", "space_group": "F-43m", "cell": {"a": 6.499}, "sites": [["Li", "4a", 0, 0, 0], ["Hf", "4c", 0.25, 0.25, 0.25], ["Pt", "4b", 0.5, 0.5, 0.5], ["In", "4d", 0.75, 0.75, 0.75]]}}, "values": {"formation_energy_eV_per_atom": -0.825, "energy_above_hull_meV_per_atom": 0, "cohesive_energy_eV_per_atom": 4.83, "band_gap_eV": 1.21, "gap_is_direct": false, "least_direct_gap_eV": 2.02, "density_g_per_cm3": 12.14, "volume_Å3_per_atom": 16.93, "magnetic_order": "none", "formation_energy_with_spin_orbit_eV_per_atom": -0.828, "band_gap_with_spin_orbit_eV": 1.21, "least_direct_gap_with_spin_orbit_eV": 1.95, "dimensions_of_bonding": 3, "is_polar": false, "nearest_neighbours_Å": {"Hf–Pt": 2.8, "Li–Hf": 2.8, "Pt–In": 2.8}, "neighbours": {"Li": "4 Hf at 2.80 Å, 4 In at 2.80 Å and 6 Pt at 3.24 Å", "Hf": "4 Pt at 2.80 Å, 4 Li at 2.80 Å and 6 In at 3.24 Å", "Pt": "4 In at 2.80 Å, 4 Hf at 2.80 Å and 6 Li at 3.24 Å", "In": "4 Pt at 2.80 Å, 4 Li at 2.80 Å and 6 Hf at 3.24 Å"}, "lowest_mixture_of_other_formulas": [{"formula": "HfPt", "space_group": "Cmcm", "share_of_atoms": 0.5, "formation_energy_eV_per_atom": -1.221, "structure_is_from": "the Materials Project"}, {"formula": "Li5In6", "space_group": "P-1", "share_of_atoms": 0.275, "formation_energy_eV_per_atom": -0.364, "structure_is_from": "our own calculations"}, {"formula": "Li5In4", "space_group": "P-3m1", "share_of_atoms": 0.225, "formation_energy_eV_per_atom": -0.375, "structure_is_from": "the Materials Project"}], "energy_above_that_mixture_meV_per_atom": -30}, "notes_on_the_results": {"notes": ["The relaxed crystal is itself among the listed phases, one from our own calculations.", "No moments survive from a start with parallel spins.", "The band gap is indirect, from a point near k = (0.3, 0.3, 0) to X. The least direct gap lies at a point near k = (0.34, 0.33, 0). Here k is in the reciprocal axes of the conventional cell."]}, "run_times": {"relaxation_and_ground_state": ["The learned potential PET-MAD, first guess at the structure, which DFT may not use (4 atoms): 13 s on 4 vCPUs (AMD EPYC).", "r²SCAN single point, 3 runs (4 atoms): from 3 s (5×5×5 k-mesh) to 6 s (8×8×8 k-mesh) on 4 vCPUs (Intel Xeon), summing to 14 s.", "r²SCAN relaxation (4 atoms, 5×5×5 k-mesh, 4 steps): 6 s on 4 vCPUs (Intel Xeon).", "r²SCAN single point with band energies, 5 runs (4 atoms, 5×5×5 k-mesh): from 4 s (bands at 15 k-points) to 6 s (bands at 32 k-points) on 4 vCPUs, summing to 25 s.", "r²SCAN+SOC single point with band energies (4 atoms, 5×5×5 k-mesh, bands at 11 k-points): 5 s on 4 vCPUs (Intel Xeon).", "Together these used 4.2 vCPU-minutes."]}}